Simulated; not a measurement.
{"material": "amorphous Ge₀.₉Si₀.₁O₁.₇₁N₀.₁₉ on GaN", "family": "amorphous insulators on GaN and silicon carbide", "design": {"channel": "GaN", "host": "Ge", "guest": "Si", "share": 0.1, "nitrogen": 0.1}, "what": "one periodic stack of amorphous Ge₀.₉Si₀.₁O₁.₇₁N₀.₁₉ and GaN(0001), with two interfaces", "formula": "Ga120Ge37H18N128O79Si4", "method": "Quenched from the melt with the learned potential PET-MAD, and partly relaxed in r²SCAN with the channel's inner planes held. The barriers use this stack's line-up, HSE06 edges for the channel, and dielectric-dependent PBE0 edges for the vibrating glass. The channel is two mirrored halves, whose backs are capped with hydrogen and face each other across a gap.", "check_against_measurements": {"summary": "Barriers for holes were compared with 18 photoemission values from three groups, mostly of simple oxides on GaN. A change of insulator within one group's values was 0.63 eV off, against 1.03 eV for predicting no change, but among the metal oxides alone it was hardly better than predicting no change. Barriers for electrons failed the same check (1.6 eV off, no better than no change), and oxynitrides, the interface's own dipole and the other properties are unchecked.", "properties": {"barrier for holes": {"bar": "missed, with an error in a change of 0.63 eV, where 0.5 was allowed and predicting no change gives 1.03", "least_change_taken_as_resolved": "0.65 eV"}}, "failed": {"barrier for electrons": "an error in a change of 1.63 eV, against a bar of 0.50 and 1.60 for predicting no change"}}, "known_limit": "Against 12 measured cases on GaN and SiC, ten of this method's conduction edges were within about 0.8 eV, as often high as low. MgO's was about 3 eV too low, and that of an oxide of Al and Ti 1.5 eV too high. So a change in the barrier for electrons between insulators was no better than predicting none.", "caveats": ["By our own rule, a cell is partly crystallised if its cations' strongest Bragg peak is over half a perfect crystal's. Glassy ones have 0.15 to 0.4 of it, and some lie between.", "The hybrid's gaps of these glasses can miss those of real films by about 2 eV either way. Silica's is 9.9 eV against a measured 8.9 (Afanas'ev and Stesmans, 2000), and MgO's barriers on GaN are 2.3 eV for holes and 0.1 for electrons, against a measured 1.2 and 2.8 (Supardan and colleagues, 2019)."], "quench_ps": 13.8, "partly_crystallised": false, "strongest_bragg_peak_of_the_cations": 0.3, "barriers_ev": {"electrons": 0.903, "holes": 2.073}, "r2scan_gap_at_one_k_point_ev": 1.623, "largest_force_left_ev_angstrom": 0.062, "structure_from_learned_potential": {"lattice_angstrom": [[9.567, 5.524, 0.0], [-9.567, 5.524, 0.0], [0.0, 0.0, 49.19]], "sites_fractional": [["Ga", 1.0, 0.4982, 0.5687], ["Ga", 0.1713, 0.835, 0.5696], ["Ga", 0.0028, 0.0011, 0.5702], ["Ga", 0.1689, 0.3365, 0.5696], ["Ga", 0.3403, 0.6653, 0.5721], ["Ga", 0.3384, 0.1618, 0.5694], ["Ga", 0.4955, 0.4917, 0.5701], ["Ga", 0.672, 0.8317, 0.5718], ["Ga", 0.5006, 0.9925, 0.5729], ["Ga", 0.6646, 0.3332, 0.5702], ["Ga", 0.8364, 0.6646, 0.5683], ["Ga", 0.8324, 0.1643, 0.5697], ["N", 0.1702, 0.663, 0.5585], ["N", 0.339, 0.9965, 0.5563], ["N", 0.1707, 0.1688, 0.5585], ["N", 0.3346, 0.5, 0.557], ["N", 0.5038, 0.8283, 0.5575], ["N", 0.4998, 0.3315, 0.5557], ["N", 0.6652, 0.6595, 0.5579], ["N", 0.8345, 0.9987, 0.5572], ["N", 0.6645, 0.1648, 0.5586], ["N", 0.835, 0.4977, 0.5568], ["N", 0.0039, 0.8339, 0.5565], ["N", 0.0004, 0.3326, 0.5566], ["Ga", 0.168, 0.6664, 0.5181], ["Ga", 0.3351, 0.9997, 0.5174], ["Ga", 0.1675, 0.167, 0.518], ["Ga", 0.3338, 0.5008, 0.5176], ["Ga", 0.5005, 0.8327, 0.5182], ["Ga", 0.4999, 0.3334, 0.5171], ["Ga", 0.6657, 0.6657, 0.518], ["Ga", 0.8329, 0.9994, 0.5178], ["Ga", 0.6653, 0.1658, 0.5184], ["Ga", 0.833, 0.4992, 0.5172], ["Ga", 0.0012, 0.834, 0.5173], ["Ga", 0.9999, 0.333, 0.5172], ["N", 0.0, 0.5, 0.5046], ["N", 0.1667, 0.8333, 0.5046], ["N", 0.0, 0.0, 0.5046], ["N", 0.1667, 0.3333, 0.5046], ["N", 0.3333, 0.6667, 0.5046], ["N", 0.3333, 0.1667, 0.5046], ["N", 0.5, 0.5, 0.5046], ["N", 0.6667, 0.8333, 0.5046], ["N", 0.5, 0.0, 0.5046], ["N", 0.6667, 0.3333, 0.5046], ["N", 0.8333, 0.6667, 0.5046], ["N", 0.8333, 0.1667, 0.5046], ["Ga", 0.0, 0.5, 0.4648], ["Ga", 0.1667, 0.8333, 0.4648], ["Ga", 0.0, 0.0, 0.4648], ["Ga", 0.1667, 0.3333, 0.4648], ["Ga", 0.3333, 0.6667, 0.4648], ["Ga", 0.3333, 0.1667, 0.4648], ["Ga", 0.5, 0.5, 0.4648], ["Ga", 0.6667, 0.8333, 0.4648], ["Ga", 0.5, 0.0, 0.4648], ["Ga", 0.6667, 0.3333, 0.4648], ["Ga", 0.8333, 0.6667, 0.4648], ["Ga", 0.8333, 0.1667, 0.4648], ["N", 0.1667, 0.6667, 0.4518], ["N", 0.3333, 1.0, 0.4518], ["N", 0.1667, 0.1667, 0.4518], ["N", 0.3333, 0.5, 0.4518], ["N", 0.5, 0.8333, 0.4518], ["N", 0.5, 0.3333, 0.4518], ["N", 0.6667, 0.6667, 0.4518], ["N", 0.8333, 1.0, 0.4518], ["N", 0.6667, 0.1667, 0.4518], ["N", 0.8333, 0.5, 0.4518], ["N", 0.0, 0.8333, 0.4518], ["N", 1.0, 0.3333, 0.4518], ["Ga", 0.1667, 0.6667, 0.412], ["Ga", 0.3333, 1.0, 0.412], ["Ga", 0.1667, 0.1667, 0.412], ["Ga", 0.3333, 0.5, 0.412], ["Ga", 0.5, 0.8333, 0.412], ["Ga", 0.5, 0.3333, 0.412], ["Ga", 0.6667, 0.6667, 0.412], ["Ga", 0.8333, 1.0, 0.412], ["Ga", 0.6667, 0.1667, 0.412], ["Ga", 0.8333, 0.5, 0.412], ["Ga", 0.0, 0.8333, 0.412], ["Ga", 1.0, 0.3333, 0.412], ["N", 0.0, 0.5, 0.399], ["N", 0.1667, 0.8333, 0.399], ["N", 0.0, 0.0, 0.399], ["N", 0.1667, 0.3333, 0.399], ["N", 0.3333, 0.6667, 0.399], ["N", 0.3333, 0.1667, 0.399], ["N", 0.5, 0.5, 0.399], ["N", 0.6667, 0.8333, 0.399], ["N", 0.5, 0.0, 0.399], ["N", 0.6667, 0.3333, 0.399], ["N", 0.8333, 0.6667, 0.399], ["N", 0.8333, 0.1667, 0.399], ["Ga", 0.0, 0.5, 0.3592], ["Ga", 0.1667, 0.8333, 0.3592], ["Ga", 0.0, 0.0, 0.3592], ["Ga", 0.1667, 0.3333, 0.3592], ["Ga", 0.3333, 0.6667, 0.3592], ["Ga", 0.3333, 0.1667, 0.3592], ["Ga", 0.5, 0.5, 0.3592], ["Ga", 0.6667, 0.8333, 0.3592], ["Ga", 0.5, 0.0, 0.3592], ["Ga", 0.6667, 0.3333, 0.3592], ["Ga", 0.8333, 0.6667, 0.3592], ["Ga", 0.8333, 0.1667, 0.3592], ["N", 0.1667, 0.6667, 0.3462], ["N", 0.3333, 1.0, 0.3462], ["N", 0.1667, 0.1667, 0.3462], ["N", 0.3333, 0.5, 0.3462], ["N", 0.5, 0.8333, 0.3462], ["N", 0.5, 0.3333, 0.3462], ["N", 0.6667, 0.6667, 0.3462], ["N", 0.8333, 1.0, 0.3462], ["N", 0.6667, 0.1667, 0.3462], ["N", 0.8333, 0.5, 0.3462], ["N", 0.0, 0.8333, 0.3462], ["N", 1.0, 0.3333, 0.3462], ["H", 0.3333, 1.0, 0.3254], ["H", 0.1667, 0.1667, 0.3254], ["H", 0.3333, 0.5, 0.3254], ["H", 0.5, 0.8333, 0.3254], ["H", 0.6667, 0.6667, 0.3254], ["H", 0.6667, 0.1667, 0.3254], ["H", 0.8333, 0.5, 0.3254], ["H", 0.0, 0.8333, 0.3254], ["H", 1.0, 0.3333, 0.3254], ["Ga", 0.0025, 0.5016, 0.9996], ["Ga", 0.1483, 0.8183, 0.0006], ["Ga", 0.0037, 0.0033, 0.0015], ["Ga", 0.1677, 0.3327, 0.9989], ["Ga", 0.3301, 0.6688, 0.0008], ["Ga", 0.3334, 0.1634, 0.0003], ["Ga", 0.5051, 0.5015, 0.9986], ["Ga", 0.6625, 0.8361, 0.9974], ["Ga", 0.4947, 0.9974, 0.9987], ["Ga", 0.6685, 0.335, 0.0062], ["Ga", 0.8528, 0.6784, 0.9986], ["Ga", 0.8368, 0.1714, 0.9987], ["N", 0.1615, 0.6626, 0.0151], ["N", 0.3246, 0.9909, 0.0124], ["N", 0.1706, 0.1697, 0.0132], ["N", 0.3368, 0.5013, 0.0114], ["N", 0.4986, 0.8347, 0.0133], ["N", 0.4998, 0.3333, 0.0134], ["N", 0.6747, 0.6713, 0.0101], ["N", 0.8327, 0.0006, 0.0117], ["N", 0.666, 0.166, 0.0127], ["N", 0.8341, 0.5032, 0.0132], ["N", 0.9996, 0.8432, 0.0166], ["N", 0.0029, 0.333, 0.0131], ["Ga", 0.1659, 0.6663, 0.0535], ["Ga", 0.3317, 0.9978, 0.0521], ["Ga", 0.167, 0.167, 0.0527], ["Ga", 0.3335, 0.5001, 0.0519], ["Ga", 0.5001, 0.8336, 0.0525], ["Ga", 0.4987, 0.3336, 0.0533], ["Ga", 0.669, 0.6684, 0.0511], ["Ga", 0.833, 0.9993, 0.0519], ["Ga", 0.6667, 0.1647, 0.0529], ["Ga", 0.8355, 0.5025, 0.0532], ["Ga", 0.0002, 0.8347, 0.0544], ["Ga", 0.0005, 0.333, 0.0523], ["N", 0.0, 0.5, 0.0658], ["N", 0.1667, 0.8333, 0.0658], ["N", 0.0, 0.0, 0.0658], ["N", 0.1667, 0.3333, 0.0658], ["N", 0.3333, 0.6667, 0.0658], ["N", 0.3333, 0.1667, 0.0658], ["N", 0.5, 0.5, 0.0658], ["N", 0.6667, 0.8333, 0.0658], ["N", 0.5, 0.0, 0.0658], ["N", 0.6667, 0.3333, 0.0658], ["N", 0.8333, 0.6667, 0.0658], ["N", 0.8333, 0.1667, 0.0658], ["Ga", 0.0, 0.5, 0.1056], ["Ga", 0.1667, 0.8333, 0.1056], ["Ga", 0.0, 0.0, 0.1056], ["Ga", 0.1667, 0.3333, 0.1056], ["Ga", 0.3333, 0.6667, 0.1056], ["Ga", 0.3333, 0.1667, 0.1056], ["Ga", 0.5, 0.5, 0.1056], ["Ga", 0.6667, 0.8333, 0.1056], ["Ga", 0.5, 0.0, 0.1056], ["Ga", 0.6667, 0.3333, 0.1056], ["Ga", 0.8333, 0.6667, 0.1056], ["Ga", 0.8333, 0.1667, 0.1056], ["N", 0.1667, 0.6667, 0.1186], ["N", 0.3333, 1.0, 0.1186], ["N", 0.1667, 0.1667, 0.1186], ["N", 0.3333, 0.5, 0.1186], ["N", 0.5, 0.8333, 0.1186], ["N", 0.5, 0.3333, 0.1186], ["N", 0.6667, 0.6667, 0.1186], ["N", 0.8333, 1.0, 0.1186], ["N", 0.6667, 0.1667, 0.1186], ["N", 0.8333, 0.5, 0.1186], ["N", 0.0, 0.8333, 0.1186], ["N", 1.0, 0.3333, 0.1186], ["Ga", 0.1667, 0.6667, 0.1584], ["Ga", 0.3333, 1.0, 0.1584], ["Ga", 0.1667, 0.1667, 0.1584], ["Ga", 0.3333, 0.5, 0.1584], ["Ga", 0.5, 0.8333, 0.1584], ["Ga", 0.5, 0.3333, 0.1584], ["Ga", 0.6667, 0.6667, 0.1584], ["Ga", 0.8333, 1.0, 0.1584], ["Ga", 0.6667, 0.1667, 0.1584], ["Ga", 0.8333, 0.5, 0.1584], ["Ga", 0.0, 0.8333, 0.1584], ["Ga", 1.0, 0.3333, 0.1584], ["N", 0.0, 0.5, 0.1714], ["N", 0.1667, 0.8333, 0.1714], ["N", 0.0, 0.0, 0.1714], ["N", 0.1667, 0.3333, 0.1714], ["N", 0.3333, 0.6667, 0.1714], ["N", 0.3333, 0.1667, 0.1714], ["N", 0.5, 0.5, 0.1714], ["N", 0.6667, 0.8333, 0.1714], ["N", 0.5, 0.0, 0.1714], ["N", 0.6667, 0.3333, 0.1714], ["N", 0.8333, 0.6667, 0.1714], ["N", 0.8333, 0.1667, 0.1714], ["Ga", 0.0, 0.5, 0.2112], ["Ga", 0.1667, 0.8333, 0.2112], ["Ga", 0.0, 0.0, 0.2112], ["Ga", 0.1667, 0.3333, 0.2112], ["Ga", 0.3333, 0.6667, 0.2112], ["Ga", 0.3333, 0.1667, 0.2112], ["Ga", 0.5, 0.5, 0.2112], ["Ga", 0.6667, 0.8333, 0.2112], ["Ga", 0.5, 0.0, 0.2112], ["Ga", 0.6667, 0.3333, 0.2112], ["Ga", 0.8333, 0.6667, 0.2112], ["Ga", 0.8333, 0.1667, 0.2112], ["N", 0.1667, 0.6667, 0.2242], ["N", 0.3333, 1.0, 0.2242], ["N", 0.1667, 0.1667, 0.2242], ["N", 0.3333, 0.5, 0.2242], ["N", 0.5, 0.8333, 0.2242], ["N", 0.5, 0.3333, 0.2242], ["N", 0.6667, 0.6667, 0.2242], ["N", 0.8333, 1.0, 0.2242], ["N", 0.6667, 0.1667, 0.2242], ["N", 0.8333, 0.5, 0.2242], ["N", 0.0, 0.8333, 0.2242], ["N", 1.0, 0.3333, 0.2242], ["H", 0.3333, 1.0, 0.2449], ["H", 0.1667, 0.1667, 0.2449], ["H", 0.3333, 0.5, 0.2449], ["H", 0.5, 0.8333, 0.2449], ["H", 0.6667, 0.6667, 0.2449], ["H", 0.6667, 0.1667, 0.2449], ["H", 0.8333, 0.5, 0.2449], ["H", 0.0, 0.8333, 0.2449], ["H", 1.0, 0.3333, 0.2449], ["Ge", 0.7662, 0.1603, 0.7516], ["O", 0.3644, 0.6918, 0.7677], ["Ge", 0.8579, 0.2394, 0.8083], ["N", 0.2847, 0.9882, 0.8408], ["O", 0.2945, 0.2099, 0.6981], ["O", 0.4832, 0.5423, 0.6512], ["Ge", 0.4937, 0.3126, 0.6204], ["Ge", 0.5582, 0.9174, 0.9406], ["O", 0.4179, 0.8092, 0.9182], ["O", 0.4539, 0.1399, 0.9165], ["O", 0.8199, 0.1394, 0.9628], ["O", 0.7883, 0.5313, 0.6522], ["O", 0.4592, 0.5196, 0.7939], ["O", 0.9256, 0.3788, 0.83], ["O", 0.052, 0.885, 0.7978], ["Ge", 0.3785, 0.2281, 0.9027], ["N", 0.4066, 0.2814, 0.8666], ["O", 0.3758, 0.7825, 0.8497], ["Ge", 0.3255, 0.4787, 0.6321], ["O", 0.9772, 0.3004, 0.6559], ["O", 0.4701, 0.4214, 0.9077], ["Ge", 0.4908, 0.0647, 0.7259], ["O", 0.2759, 0.483, 0.8756], ["O", 0.1617, 0.3988, 0.606], ["O", 0.5255, 0.4805, 0.9622], ["O", 0.2097, 0.167, 0.9136], ["O", 0.4906, 0.2806, 0.655], ["Ge", 0.9257, 0.5916, 0.6296], ["Si", 0.5532, 0.6714, 0.6724], ["Ge", 0.3338, 0.6051, 0.8476], ["O", 0.7723, 0.6154, 0.8754], ["Ge", 0.3109, 0.5384, 0.7865], ["O", 0.7585, 0.0741, 0.824], ["O", 0.2296, 0.8423, 0.6041], ["Si", 0.8341, 0.155, 0.9303], ["Ge", 0.0099, 0.7668, 0.7253], ["O", 0.9576, 0.8201, 0.9156], ["O", 0.3924, 0.6605, 0.6096], ["Ge", 0.3591, 0.1419, 0.6734], ["O", 0.6889, 0.0291, 0.9179], ["O", 0.9505, 0.4325, 0.9659], ["O", 0.4226, 0.4207, 0.6061], ["O", 0.4947, 0.9806, 0.8032], ["Ge", 0.13, 0.0986, 0.7128], ["Ge", 0.2898, 0.6531, 0.9331], ["O", 0.6602, 0.3864, 0.6057], ["N", 0.2154, 0.5286, 0.8185], ["O", 0.3782, 0.5579, 0.9307], ["O", 0.0091, 0.9895, 0.6071], ["O", 0.2042, 0.7599, 0.8038], ["O", 0.7102, 0.9891, 0.7657], ["O", 0.0739, 0.7031, 0.6482], ["O", 0.2075, 0.6419, 0.7121], ["O", 0.5573, 0.9614, 0.6065], ["Ge", 0.2266, 0.8589, 0.639], ["O", 0.1231, 0.5771, 0.9179], ["O", 0.4401, 0.0733, 0.6937], ["O", 0.6103, 0.8207, 0.9613], ["O", 0.8643, 0.1852, 0.6061], ["Ge", 0.3359, 0.8733, 0.8255], ["O", 0.216, 0.4172, 0.7616], ["O", 0.1873, 0.146, 0.8264], ["Ge", 0.4198, 0.4514, 0.8727], ["O", 0.9277, 0.7458, 0.7567], ["Ge", 0.2983, 0.741, 0.7402], ["Ge", 0.4831, 0.8248, 0.6298], ["O", 0.935, 0.2505, 0.7393], ["O", 0.2699, 0.6759, 0.9669], ["O", 0.1215, 0.9388, 0.7141], ["Ge", 0.1092, 0.9609, 0.8292], ["O", 0.988, 0.2174, 0.7921], ["O", 0.1718, 0.385, 0.6999], ["O", 0.682, 0.6727, 0.6876], ["O", 0.75, 0.6312, 0.8193], ["N", 0.4913, 0.01, 0.9607], ["N", 0.4997, 0.5967, 0.8493], ["O", 0.4925, 0.2424, 0.8114], ["O", 0.9784, 0.5658, 0.7881], ["N", 0.9264, 0.6388, 0.7012], ["O", 0.0077, 0.6427, 0.8432], ["O", 0.0184, 0.1086, 0.6885], ["O", 0.1666, 0.3082, 0.9617], ["Ge", 0.9538, 0.4705, 0.9321], ["O", 0.6637, 0.6592, 0.9223], ["Ge", 0.8111, 0.656, 0.91], ["O", 0.2292, 0.9217, 0.9372], ["O", 0.9664, 0.8689, 0.8508], ["Ge", 0.0537, 0.5517, 0.8186], ["Ge", 0.1041, 0.1654, 0.9406], ["O", 0.6043, 0.7896, 0.8086], ["Ge", 0.0668, 0.255, 0.7598], ["N", 0.0027, 0.7258, 0.9712], ["Ge", 0.2663, 0.5601, 0.6896], ["Ge", 0.3567, 0.1768, 0.8359], ["Ge", 0.9915, 0.3318, 0.6215], ["Ge", 0.8703, 0.8429, 0.6213], ["O", 0.4506, 0.1253, 0.757], ["O", 0.1624, 0.7769, 0.7496], ["O", 0.8326, 0.5261, 0.9248], ["O", 0.4486, 0.8942, 0.7321], ["Ge", 0.1045, 0.271, 0.6719], ["O", 0.6725, 0.1599, 0.7238], ["O", 0.3869, 0.1534, 0.6045], ["O", 0.4441, 0.6483, 0.697], ["O", 0.5894, 0.8123, 0.6549], ["O", 0.3701, 0.8504, 0.6512], ["O", 0.1118, 0.1371, 0.7467], ["Si", 0.5127, 0.5419, 0.934], ["Ge", 0.6513, 0.9542, 0.7992], ["Ge", 0.8309, 0.6696, 0.6765], ["O", 0.2299, 0.0042, 0.6542], ["O", 0.0459, 0.0072, 0.9614], ["Ge", 0.5439, 0.1603, 0.7874], ["O", 0.965, 0.4775, 0.6097], ["N", 0.7316, 0.2385, 0.7822], ["Ge", 0.0537, 0.8559, 0.9459], ["O", 0.2405, 0.5517, 0.6541], ["O", 0.961, 0.1292, 0.9209], ["O", 0.8685, 0.3042, 0.9174], ["O", 0.8977, 0.8232, 0.6549], ["O", 0.2313, 0.3013, 0.6473], ["Ge", 0.5912, 0.6298, 0.8172], ["Si", 0.3816, 0.0544, 0.9456], ["Ge", 0.0519, 0.7464, 0.7799], ["O", 0.7118, 0.8059, 0.6072], ["O", 0.8899, 0.6932, 0.6057], ["O", 0.3555, 0.1619, 0.9636], ["Ge", 0.8741, 0.6848, 0.8465]]}, "structure_after_r2scan": {"lattice_angstrom": [[9.567, 5.524, 0.0], [-9.567, 5.524, 0.0], [0.0, 0.0, 49.19]], "sites_fractional": [["Ga", 0.9982, 0.4991, 0.5688], ["Ga", 0.1691, 0.8351, 0.5697], ["Ga", 0.0006, 0.0006, 0.5704], ["Ga", 0.1665, 0.3368, 0.5697], ["Ga", 0.3382, 0.666, 0.5719], ["Ga", 0.3347, 0.161, 0.5696], ["Ga", 0.4929, 0.4914, 0.5704], ["Ga", 0.6698, 0.8308, 0.5713], ["Ga", 0.4999, 0.9933, 0.5725], ["Ga", 0.6617, 0.3327, 0.5705], ["Ga", 0.8345, 0.665, 0.5681], ["Ga", 0.8309, 0.1641, 0.5696], ["N", 0.1685, 0.6636, 0.5584], ["N", 0.3372, 0.9965, 0.5566], ["N", 0.1678, 0.1687, 0.5585], ["N", 0.3328, 0.5003, 0.5571], ["N", 0.5025, 0.8287, 0.5575], ["N", 0.4971, 0.331, 0.556], ["N", 0.6631, 0.6588, 0.5579], ["N", 0.8329, 0.9987, 0.5571], ["N", 0.6634, 0.1654, 0.5585], ["N", 0.8324, 0.4974, 0.557], ["N", 0.002, 0.834, 0.5565], ["N", 0.9988, 0.3335, 0.5567], ["Ga", 0.1678, 0.6665, 0.518], ["Ga", 0.3349, 0.9998, 0.5175], ["Ga", 0.1671, 0.167, 0.5181], ["Ga", 0.3337, 0.5008, 0.5176], ["Ga", 0.5004, 0.833, 0.5181], ["Ga", 0.4997, 0.3334, 0.5172], ["Ga", 0.6654, 0.6655, 0.5179], ["Ga", 0.8329, 0.9995, 0.5177], ["Ga", 0.6652, 0.166, 0.5184], ["Ga", 0.8327, 0.4992, 0.5172], ["Ga", 0.001, 0.8341, 0.5173], ["Ga", 0.9998, 0.3332, 0.5172], ["N", 0.0, 0.5, 0.5046], ["N", 0.1667, 0.8333, 0.5046], ["N", 0.0, 0.0, 0.5046], ["N", 0.1667, 0.3333, 0.5046], ["N", 0.3333, 0.6667, 0.5046], ["N", 0.3333, 0.1667, 0.5046], ["N", 0.5, 0.5, 0.5046], ["N", 0.6667, 0.8333, 0.5046], ["N", 0.5, 0.0, 0.5046], ["N", 0.6667, 0.3333, 0.5046], ["N", 0.8333, 0.6667, 0.5046], ["N", 0.8333, 0.1667, 0.5046], ["Ga", 0.0, 0.5, 0.4648], ["Ga", 0.1667, 0.8333, 0.4648], ["Ga", 0.0, 0.0, 0.4648], ["Ga", 0.1667, 0.3333, 0.4648], ["Ga", 0.3333, 0.6667, 0.4648], ["Ga", 0.3333, 0.1667, 0.4648], ["Ga", 0.5, 0.5, 0.4648], ["Ga", 0.6667, 0.8333, 0.4648], ["Ga", 0.5, 0.0, 0.4648], ["Ga", 0.6667, 0.3333, 0.4648], ["Ga", 0.8333, 0.6667, 0.4648], ["Ga", 0.8333, 0.1667, 0.4648], ["N", 0.1667, 0.6667, 0.4518], ["N", 0.3333, 1.0, 0.4518], ["N", 0.1667, 0.1667, 0.4518], ["N", 0.3333, 0.5, 0.4518], ["N", 0.5, 0.8333, 0.4518], ["N", 0.5, 0.3333, 0.4518], ["N", 0.6667, 0.6667, 0.4518], ["N", 0.8333, 1.0, 0.4518], ["N", 0.6667, 0.1667, 0.4518], ["N", 0.8333, 0.5, 0.4518], ["N", 0.0, 0.8333, 0.4518], ["N", 1.0, 0.3333, 0.4518], ["Ga", 0.1667, 0.6667, 0.412], ["Ga", 0.3333, 1.0, 0.412], ["Ga", 0.1667, 0.1667, 0.412], ["Ga", 0.3333, 0.5, 0.412], ["Ga", 0.5, 0.8333, 0.412], ["Ga", 0.5, 0.3333, 0.412], ["Ga", 0.6667, 0.6667, 0.412], ["Ga", 0.8333, 1.0, 0.412], ["Ga", 0.6667, 0.1667, 0.412], ["Ga", 0.8333, 0.5, 0.412], ["Ga", 0.0, 0.8333, 0.412], ["Ga", 1.0, 0.3333, 0.412], ["N", 0.0, 0.5, 0.399], ["N", 0.1667, 0.8333, 0.399], ["N", 0.0, 0.0, 0.399], ["N", 0.1667, 0.3333, 0.399], ["N", 0.3333, 0.6667, 0.399], ["N", 0.3333, 0.1667, 0.399], ["N", 0.5, 0.5, 0.399], ["N", 0.6667, 0.8333, 0.399], ["N", 0.5, 0.0, 0.399], ["N", 0.6667, 0.3333, 0.399], ["N", 0.8333, 0.6667, 0.399], ["N", 0.8333, 0.1667, 0.399], ["Ga", 0.0, 0.5, 0.3592], ["Ga", 0.1667, 0.8333, 0.3592], ["Ga", 0.0, 0.0, 0.3592], ["Ga", 0.1667, 0.3333, 0.3592], ["Ga", 0.3333, 0.6667, 0.3592], ["Ga", 0.3333, 0.1667, 0.3592], ["Ga", 0.5, 0.5, 0.3592], ["Ga", 0.6667, 0.8333, 0.3592], ["Ga", 0.5, 0.0, 0.3592], ["Ga", 0.6667, 0.3333, 0.3592], ["Ga", 0.8333, 0.6667, 0.3592], ["Ga", 0.8333, 0.1667, 0.3592], ["N", 0.1667, 0.6667, 0.3462], ["N", 0.3333, 1.0, 0.3462], ["N", 0.1667, 0.1667, 0.3462], ["N", 0.3333, 0.5, 0.3462], ["N", 0.5, 0.8333, 0.3462], ["N", 0.5, 0.3333, 0.3462], ["N", 0.6667, 0.6667, 0.3462], ["N", 0.8333, 1.0, 0.3462], ["N", 0.6667, 0.1667, 0.3462], ["N", 0.8333, 0.5, 0.3462], ["N", 0.0, 0.8333, 0.3462], ["N", 1.0, 0.3333, 0.3462], ["H", 0.3333, 1.0, 0.3254], ["H", 0.1667, 0.1667, 0.3254], ["H", 0.3333, 0.5, 0.3254], ["H", 0.5, 0.8333, 0.3254], ["H", 0.6667, 0.6667, 0.3254], ["H", 0.6667, 0.1667, 0.3254], ["H", 0.8333, 0.5, 0.3254], ["H", 0.0, 0.8333, 0.3254], ["H", 1.0, 0.3333, 0.3254], ["Ga", 0.0018, 0.5008, 0.9997], ["Ga", 0.1481, 0.8187, 0.0006], ["Ga", 0.004, 0.0041, 0.0014], ["Ga", 0.1681, 0.3335, 0.999], ["Ga", 0.33, 0.6693, 0.0008], ["Ga", 0.3337, 0.164, 0.0005], ["Ga", 0.5057, 0.5023, 0.9987], ["Ga", 0.6624, 0.8364, 0.9975], ["Ga", 0.4947, 0.9979, 0.9988], ["Ga", 0.6688, 0.3359, 0.0059], ["Ga", 0.8533, 0.6794, 0.9986], ["Ga", 0.8362, 0.1713, 0.9987], ["N", 0.1614, 0.6629, 0.0149], ["N", 0.3248, 0.9914, 0.0124], ["N", 0.1706, 0.1702, 0.0132], ["N", 0.3372, 0.5021, 0.0114], ["N", 0.4989, 0.8352, 0.0132], ["N", 0.5, 0.3339, 0.0133], ["N", 0.6749, 0.6722, 0.0102], ["N", 0.8331, 0.0011, 0.0115], ["N", 0.6662, 0.1666, 0.0127], ["N", 0.8347, 0.5043, 0.0132], ["N", 0.0002, 0.8441, 0.0166], ["N", 0.0027, 0.3332, 0.013], ["Ga", 0.1659, 0.6664, 0.0534], ["Ga", 0.3316, 0.9977, 0.0521], ["Ga", 0.1668, 0.167, 0.0528], ["Ga", 0.3336, 0.5002, 0.0519], ["Ga", 0.5001, 0.8337, 0.0525], ["Ga", 0.4987, 0.3336, 0.0533], ["Ga", 0.6691, 0.6686, 0.0512], ["Ga", 0.833, 0.9993, 0.0519], ["Ga", 0.6667, 0.165, 0.0529], ["Ga", 0.8353, 0.5026, 0.0531], ["Ga", 0.0002, 0.8348, 0.0544], ["Ga", 0.0006, 0.3332, 0.0523], ["N", 0.0, 0.5, 0.0658], ["N", 0.1667, 0.8333, 0.0658], ["N", 0.0, 0.0, 0.0658], ["N", 0.1667, 0.3333, 0.0658], ["N", 0.3333, 0.6667, 0.0658], ["N", 0.3333, 0.1667, 0.0658], ["N", 0.5, 0.5, 0.0658], ["N", 0.6667, 0.8333, 0.0658], ["N", 0.5, 0.0, 0.0658], ["N", 0.6667, 0.3333, 0.0658], ["N", 0.8333, 0.6667, 0.0658], ["N", 0.8333, 0.1667, 0.0658], ["Ga", 0.0, 0.5, 0.1056], ["Ga", 0.1667, 0.8333, 0.1056], ["Ga", 0.0, 0.0, 0.1056], ["Ga", 0.1667, 0.3333, 0.1056], ["Ga", 0.3333, 0.6667, 0.1056], ["Ga", 0.3333, 0.1667, 0.1056], ["Ga", 0.5, 0.5, 0.1056], ["Ga", 0.6667, 0.8333, 0.1056], ["Ga", 0.5, 0.0, 0.1056], ["Ga", 0.6667, 0.3333, 0.1056], ["Ga", 0.8333, 0.6667, 0.1056], ["Ga", 0.8333, 0.1667, 0.1056], ["N", 0.1667, 0.6667, 0.1186], ["N", 0.3333, 1.0, 0.1186], ["N", 0.1667, 0.1667, 0.1186], ["N", 0.3333, 0.5, 0.1186], ["N", 0.5, 0.8333, 0.1186], ["N", 0.5, 0.3333, 0.1186], ["N", 0.6667, 0.6667, 0.1186], ["N", 0.8333, 1.0, 0.1186], ["N", 0.6667, 0.1667, 0.1186], ["N", 0.8333, 0.5, 0.1186], ["N", 0.0, 0.8333, 0.1186], ["N", 1.0, 0.3333, 0.1186], ["Ga", 0.1667, 0.6667, 0.1584], ["Ga", 0.3333, 1.0, 0.1584], ["Ga", 0.1667, 0.1667, 0.1584], ["Ga", 0.3333, 0.5, 0.1584], ["Ga", 0.5, 0.8333, 0.1584], ["Ga", 0.5, 0.3333, 0.1584], ["Ga", 0.6667, 0.6667, 0.1584], ["Ga", 0.8333, 1.0, 0.1584], ["Ga", 0.6667, 0.1667, 0.1584], ["Ga", 0.8333, 0.5, 0.1584], ["Ga", 0.0, 0.8333, 0.1584], ["Ga", 1.0, 0.3333, 0.1584], ["N", 0.0, 0.5, 0.1714], ["N", 0.1667, 0.8333, 0.1714], ["N", 0.0, 0.0, 0.1714], ["N", 0.1667, 0.3333, 0.1714], ["N", 0.3333, 0.6667, 0.1714], ["N", 0.3333, 0.1667, 0.1714], ["N", 0.5, 0.5, 0.1714], ["N", 0.6667, 0.8333, 0.1714], ["N", 0.5, 0.0, 0.1714], ["N", 0.6667, 0.3333, 0.1714], ["N", 0.8333, 0.6667, 0.1714], ["N", 0.8333, 0.1667, 0.1714], ["Ga", 0.0, 0.5, 0.2112], ["Ga", 0.1667, 0.8333, 0.2112], ["Ga", 0.0, 0.0, 0.2112], ["Ga", 0.1667, 0.3333, 0.2112], ["Ga", 0.3333, 0.6667, 0.2112], ["Ga", 0.3333, 0.1667, 0.2112], ["Ga", 0.5, 0.5, 0.2112], ["Ga", 0.6667, 0.8333, 0.2112], ["Ga", 0.5, 0.0, 0.2112], ["Ga", 0.6667, 0.3333, 0.2112], ["Ga", 0.8333, 0.6667, 0.2112], ["Ga", 0.8333, 0.1667, 0.2112], ["N", 0.1667, 0.6667, 0.2242], ["N", 0.3333, 1.0, 0.2242], ["N", 0.1667, 0.1667, 0.2242], ["N", 0.3333, 0.5, 0.2242], ["N", 0.5, 0.8333, 0.2242], ["N", 0.5, 0.3333, 0.2242], ["N", 0.6667, 0.6667, 0.2242], ["N", 0.8333, 1.0, 0.2242], ["N", 0.6667, 0.1667, 0.2242], ["N", 0.8333, 0.5, 0.2242], ["N", 0.0, 0.8333, 0.2242], ["N", 1.0, 0.3333, 0.2242], ["H", 0.3333, 1.0, 0.2449], ["H", 0.1667, 0.1667, 0.2449], ["H", 0.3333, 0.5, 0.2449], ["H", 0.5, 0.8333, 0.2449], ["H", 0.6667, 0.6667, 0.2449], ["H", 0.6667, 0.1667, 0.2449], ["H", 0.8333, 0.5, 0.2449], ["H", 0.0, 0.8333, 0.2449], ["H", 1.0, 0.3333, 0.2449], ["Ge", 0.7645, 0.1689, 0.7522], ["O", 0.3526, 0.6901, 0.7663], ["Ge", 0.8595, 0.2475, 0.8091], ["N", 0.2827, 0.9902, 0.8406], ["O", 0.2755, 0.2035, 0.6987], ["O", 0.4721, 0.5437, 0.6516], ["Ge", 0.4834, 0.3087, 0.6207], ["Ge", 0.5619, 0.9213, 0.9406], ["O", 0.4227, 0.8123, 0.918], ["O", 0.4565, 0.1434, 0.9169], ["O", 0.8225, 0.1444, 0.9627], ["O", 0.7746, 0.5279, 0.6518], ["O", 0.4649, 0.5322, 0.7925], ["O", 0.9307, 0.3877, 0.8306], ["O", 0.0607, 0.8942, 0.7958], ["Ge", 0.3815, 0.2323, 0.9032], ["N", 0.4045, 0.2829, 0.8672], ["O", 0.3752, 0.784, 0.85], ["Ge", 0.3164, 0.4783, 0.632], ["O", 0.9675, 0.304, 0.656], ["O", 0.4758, 0.4262, 0.9077], ["Ge", 0.4859, 0.0712, 0.7268], ["O", 0.2805, 0.4897, 0.8759], ["O", 0.1563, 0.3995, 0.6061], ["O", 0.53, 0.4848, 0.9622], ["O", 0.2132, 0.1729, 0.9141], ["O", 0.4776, 0.2785, 0.6556], ["Ge", 0.915, 0.5895, 0.6299], ["Si", 0.5426, 0.674, 0.6724], ["Ge", 0.337, 0.6081, 0.8474], ["O", 0.7746, 0.6234, 0.8747], ["Ge", 0.3112, 0.5419, 0.7858], ["O", 0.7592, 0.0823, 0.8247], ["O", 0.2099, 0.8364, 0.6049], ["Si", 0.8369, 0.1593, 0.9302], ["Ge", 0.9853, 0.757, 0.7256], ["O", 0.9622, 0.8249, 0.9151], ["O", 0.3837, 0.6617, 0.6097], ["Ge", 0.3455, 0.1408, 0.674], ["O", 0.6909, 0.0346, 0.9177], ["O", 0.9502, 0.4389, 0.9656], ["O", 0.4182, 0.422, 0.6066], ["O", 0.4948, 0.9862, 0.8039], ["Ge", 0.1096, 0.0928, 0.7128], ["Ge", 0.2942, 0.6566, 0.9329], ["O", 0.6503, 0.3769, 0.6063], ["N", 0.2193, 0.5341, 0.8182], ["O", 0.3821, 0.5609, 0.9305], ["O", 0.001, 0.9871, 0.6074], ["O", 0.2041, 0.7621, 0.804], ["O", 0.7106, 0.9976, 0.7663], ["O", 0.0605, 0.7004, 0.6492], ["O", 0.199, 0.6512, 0.7109], ["O", 0.544, 0.9643, 0.6072], ["Ge", 0.2129, 0.8562, 0.6396], ["O", 0.1277, 0.5812, 0.9177], ["O", 0.4291, 0.077, 0.6951], ["O", 0.6141, 0.8243, 0.9611], ["O", 0.8608, 0.185, 0.6061], ["Ge", 0.3357, 0.8759, 0.8257], ["O", 0.2216, 0.4115, 0.762], ["O", 0.1913, 0.1519, 0.8256], ["Ge", 0.422, 0.4546, 0.8728], ["O", 0.9123, 0.7328, 0.758], ["Ge", 0.2903, 0.7459, 0.7393], ["Ge", 0.4718, 0.8257, 0.6299], ["O", 0.9342, 0.263, 0.7404], ["O", 0.2736, 0.6785, 0.9667], ["O", 0.0889, 0.9284, 0.7136], ["Ge", 0.1107, 0.9664, 0.8277], ["O", 0.9885, 0.2248, 0.7928], ["O", 0.1632, 0.3909, 0.7001], ["O", 0.6696, 0.6724, 0.6877], ["O", 0.7517, 0.6362, 0.8183], ["N", 0.4922, 0.0111, 0.9607], ["N", 0.4999, 0.5954, 0.8485], ["O", 0.4966, 0.2493, 0.8129], ["O", 0.9823, 0.5671, 0.7877], ["N", 0.9027, 0.6281, 0.7019], ["O", 0.0095, 0.6503, 0.8427], ["O", 0.0018, 0.1127, 0.6891], ["O", 0.167, 0.3105, 0.9618], ["Ge", 0.9579, 0.4753, 0.9317], ["O", 0.6686, 0.6644, 0.9222], ["Ge", 0.8152, 0.6614, 0.9094], ["O", 0.2309, 0.9245, 0.9368], ["O", 0.9644, 0.875, 0.8485], ["Ge", 0.0592, 0.5594, 0.8185], ["Ge", 0.1048, 0.1681, 0.9408], ["O", 0.6022, 0.7974, 0.8103], ["Ge", 0.0635, 0.2581, 0.7603], ["N", 0.0032, 0.7284, 0.971], ["Ge", 0.2561, 0.5649, 0.689], ["Ge", 0.3573, 0.1791, 0.8366], ["Ge", 0.9852, 0.333, 0.6215], ["Ge", 0.8604, 0.8412, 0.6213], ["O", 0.4492, 0.1325, 0.7583], ["O", 0.1546, 0.7814, 0.7489], ["O", 0.8369, 0.5297, 0.9231], ["O", 0.4427, 0.9006, 0.7333], ["Ge", 0.094, 0.2748, 0.6725], ["O", 0.6677, 0.164, 0.7245], ["O", 0.3708, 0.1505, 0.6053], ["O", 0.4334, 0.6521, 0.6969], ["O", 0.5792, 0.8144, 0.6549], ["O", 0.3578, 0.849, 0.6514], ["O", 0.0942, 0.1308, 0.7469], ["Si", 0.5178, 0.5472, 0.9341], ["Ge", 0.653, 0.9623, 0.8], ["Ge", 0.8159, 0.665, 0.6764], ["O", 0.2167, 0.0004, 0.6554], ["O", 0.0469, 0.0094, 0.9613], ["Ge", 0.5449, 0.1679, 0.7883], ["O", 0.958, 0.4777, 0.6098], ["N", 0.7318, 0.2454, 0.7832], ["Ge", 0.0557, 0.8584, 0.9458], ["O", 0.2302, 0.5523, 0.6536], ["O", 0.9626, 0.1313, 0.9208], ["O", 0.8736, 0.3088, 0.917], ["O", 0.8844, 0.8199, 0.655], ["O", 0.2206, 0.3016, 0.648], ["Ge", 0.5938, 0.6365, 0.8165], ["Si", 0.3829, 0.0565, 0.9458], ["Ge", 0.0488, 0.7467, 0.7794], ["O", 0.7031, 0.8079, 0.6072], ["O", 0.8783, 0.6901, 0.6058], ["O", 0.3559, 0.1628, 0.9638], ["Ge", 0.8753, 0.6909, 0.8456]]}, "definitions": "The barrier for holes is the channel's valence edge less the insulator's, and that for electrons is the insulator's conduction edge less the channel's. By our own rule, the glass's valence edge passes over one filled level for every 20 anions, which in oxides usually puts it 0.2 to 0.7 eV under the highest, and with nitrogen can put it further. Its conduction edge passes over up to as many empty levels that are spread over fewer than ten atoms.", "run_times": ["r²SCAN and HSE06 on the channel's crystal (4 atoms): 11 s on 16 vCPUs (Intel Xeon).", "melt, quench and vibrations of the glass with PET-MAD, 6 runs (116 atoms): 1,090 to 1,237 s each on 4 vCPUs (Intel Xeon).", "r²SCAN relaxation of the glass in the DFT code, 5 runs (116 atoms): 150 to 1,879 s each on 16 vCPUs (AMD EPYC, Intel Xeon).", "levels of the glass in the DFT code, once with HSE06 and twice with dielectric-dependent PBE0, 5 runs (116 atoms): 372 to 1,579 s each on 16 vCPUs (AMD EPYC, Intel Xeon).", "r²SCAN relaxation of the glass in the DFT code, with no result: 392 s on 16 vCPUs (AMD EPYC).", "melt and quench of the insulator on the channel with PET-MAD, 10 runs (296 atoms): 644 to 1,488 s each on 16 vCPUs (AMD EPYC, Intel Xeon).", "r²SCAN relaxation of the stack in the DFT code, 10 runs (386 atoms): 300 to 1,223 s each on 16 vCPUs (AMD EPYC)."]}